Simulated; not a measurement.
{"formula": "CsNaBiF6", "space_group": "P-31c", "property": "band gap", "method": {"name": "HSE06, without phonons or spin–orbit coupling, but for the values that name the coupling", "program": "dft", "known_error": "We have no test on such magnets, and in our tests on 44 magnetic insulators of 3d metals HSE06 missed the measured gap by 0.7 eV on average."}, "notes": ["Whether the gap is direct is judged in the zone of the magnetic cell, which is twice as large as the crystal's primitive cell and folds its bands.", "That is with the moments along c, and is only an estimate, since a magnet's band edges may be other states in the two methods.", "The remaining notes are on the crystal's structure and ground state.", "r²SCAN can choose the wrong magnetic order, or give one to a crystal that really has none."], "caution": "The crystal's structure or ground state is in some doubt; see the notes after the results.", "structure": {"cell": {"a": 5.998, "c": 12.694}, "sites": [["Cs", "2b", 0, 0, 0], ["Na", "2c", "1/3", "2/3", 0.25], ["Bi", "2d", "2/3", "1/3", 0.25], ["F", "12i", 0.0209, 0.3929, 0.6553]], "relaxed_in": "r²SCAN", "starting_structure": "a calculated one from the Alexandria database"}, "values": {"band_gap_eV": 1.54, "gap_type": "indirect", "least_direct_gap_eV": 1.61, "band_gap_with_spin_orbit_eV": 1.54, "sizes_of_the_largest_moments_within_atomic_spheres_μB": {"Bi": 0.15, "F": 0.12}}, "ground_state": {"method": "r²SCAN", "program": "dft", "energy_above_hull_meV_per_atom": 67, "band_gap_eV": 0.63, "band_gap_with_spin_orbit_eV": 0.63, "magnetic_order": "antiferromagnetic"}, "notes_on_the_results": {"notes": ["Spin–orbit coupling doesn't change the gap in r²SCAN on this structure, and so is taken not to change HSE06's.", "The coupling changes the ground state's gap by at most a third, and on average narrows its direct gaps by under a third of the least one, so the bands are taken not to be inverted by it.", "The remaining notes are on the crystal's structure and ground state.", "Each spin is spread over several atoms or lies between them. The spin density's absolute value adds up to 1.11 μB per formula unit, and the moments within atomic spheres, without their signs, to 0.87. The state that counts as parallel spins has a net moment of 1.00 μB per formula unit.", "The ground state's band edges weren't searched for again with spin–orbit coupling, so its gap with that may be too wide.", "By the formula's charges, its Bi has a partly filled s shell, so in the real crystal those ions may split into two valences, and have no moments. In our tests the lowest forms of BaBiO₃, SrBiO₃ and BiO₂ had two Bi sites and no moments."]}, "run_times": {"this_property": ["HSE06 single point with band energies (36 atoms, 8 k-points, bands at 4 k-points, spin-polarised): 1.7 min on 32 vCPUs (Intel Xeon)."]}}